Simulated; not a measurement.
{"formula": "CrRu3Si2", "space_group": "P4/mmm", "property": "magnetic ground state among collinear orders", "method": {"name": "r²SCAN", "program": "dft", "known_error": "On metals of V to Ni other than oxides and halides in our tests, it told rightly whether a magnet has a net moment or is an antiferromagnet in 82 of 96, made strong magnets' net moments 14% too large on average, and gave moments to 13 of 22 that have no magnetic order. Its competing phases and elements may have used any of our builds. Put on one zero, their energies agreed within 0.13 meV per atom in nine of ten, but about one magnetic run in fifty ended in another state."}, "notes": ["The moments are spins alone, and a site's is that within a sphere whose radius is about 0.4 of its atom's shortest bond.", "r²SCAN puts the magnetic metals Cr, Fe and Co too low in energy beside many of their compounds, so one that has been made can seem unstable, most of all where that element is among its competing phases.", "Plain r²SCAN's moments in the antiferromagnetic metals that we tested were about right where the measured ones are large, but 1 to 2 μB too high where those are about 2 μB or less. Plain r²SCAN also gives moments, small or large, to many metals that have no magnetic order."], "caution": "Some of these results are doubtful; see the notes after them.", "structure": {"cell": {"a": 2.905, "c": 9.024}, "sites": [["Cr", "1a", 0, 0, 0], ["Ru", "1d", 0.5, 0.5, 0.5], ["Ru", "2h", 0.5, 0.5, 0.1836], ["Si", "2g", 0, 0, 0.3346]], "relaxed_in": "r²SCAN", "starting_structure": "a calculated one from the Alexandria database"}, "values": {"magnetic_order": "antiferromagnetic", "kind_of_order_is_decided_in_this_method": true, "net_moment_μB_per_formula_unit": 0.0, "site_moments_μB": {"Cr": [2.65, -2.65]}, "list_of_orders": [{"order": "the ground state's order (spins opposed in all of the Cr–Cr pairs at 2.92 Å, none at 4.12 Å and all at 8.94 Å)", "energy_meV_per_magnetic_atom": -119}, {"order": "spins opposed in all of the Cr–Cr pairs at 2.92 Å, none at 4.12 Å and none at 8.94 Å", "energy_meV_per_magnetic_atom": -109}, {"order": "spins opposed in half of the Cr–Cr pairs at 2.92 Å, half at 4.12 Å and none at 8.94 Å", "energy_meV_per_magnetic_atom": -43}, {"order": "spins opposed in half of the Cr–Cr pairs at 2.92 Å, all at 4.12 Å and all at 8.94 Å", "energy_meV_per_magnetic_atom": -29}, {"order": "parallel spins", "energy_meV_per_magnetic_atom": 0}]}, "ground_state": {"method": "r²SCAN", "program": "dft", "energy_above_hull_meV_per_atom": 97}, "notes_on_the_results": {"notes": ["By their coarse meshes of k-points, the list's energies can be several meV off.", "Spins are opposed in all of the Cr–Cr pairs at 2.90 Å and in none at 4.11 Å. The spins form alternating (111) layers, 2.0 Å apart.", "This is the lowest state found from nine collinear starts. The list's distances and energies, per Cr, are from rougher runs with fewer k-points, on the structure relaxed from parallel spins. With the two compared states relaxed and with the full k-points, this state lies 128 meV per Cr below parallel spins. The list leaves out further states, from −21 up."]}}